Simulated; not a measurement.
{"formula": "BaTbPuO6", "space_group": "P-31c", "property": "effective masses", "method": {"name": "r²SCAN without spin–orbit coupling or phonons, as the bare bands' conductivity masses, averaged over each edge's carriers at 300 K", "program": "Our DFT code and BoltzTraP2 26.3.1"}, "notes": ["A carrier's mass is the harmonic mean over directions.", "The distance to the next band is the least at one k-point, among the states within 0.1 eV of the edge.", "A density-of-states mass is that of one band with both spins which would hold as many carriers.", "Real 4f levels, which are left out, can lie within the gap, and then take the place of a band edge.", "The moments are held in their order, which a real crystal may have lost at 300 K. Another order, even of nearly the same energy, can halve or double a heavy mass.", "In reality an actinide's 5f bands are much changed by spin–orbit coupling and by correlation, which are left out, so the figures for any edge that is made of them are only a rough guide.", "The remaining notes are on the crystal's structure and ground state.", "Tb is calculated as trivalent, with its 4f electrons held in the core, so their moment and levels are left out. Its PAW file is pslibrary's, regenerated with an added f projector that was set by agreement with VASP.", "A partly filled 5f shell has several states in r²SCAN, and a calculation can end in one that is up to 0.1 eV per atom above the lowest, with another gap and another ranking of the magnetic orders.", "r²SCAN puts the filled 5f levels of plutonium too high and the empty ones too low, so the real gap may be much wider than r²SCAN's, as it was by 1.5 to 2 eV in our tests of three dioxides.", "With spin–orbit coupling a gap in r²SCAN is usually too narrow, so it needn't be nearer the real one than the gap without.", "The ground state's values with spin–orbit coupling are our DFT code's without it, plus the changes that VASP finds in r²SCAN, since our DFT code can't add it with our PAW files that hold 4f electrons in the core.", "r²SCAN can choose the wrong magnetic order, or give one to a crystal that really has none."], "caution": "Some of these results are doubtful; see the notes after them.", "values": {"electron_mass_mₑ": 18, "electron_masses_by_direction_mₑ": {"in the ab plane": 16, "along c": 27}, "electron_density_of_states_mass_mₑ": 13, "effective_density_of_conduction_states_at_300_K_per_cm3": 1.1e+21, "conduction_bottom_at": "M", "distance_to_the_next_conduction_band_of_its_spin_eV": 0.0, "distance_to_the_conduction_bottom_of_the_other_spin_eV": 0.15, "hole_mass_mₑ": 4.3, "hole_masses_by_direction_mₑ": {"in the ab plane": 7.2, "along c": 2.4}, "hole_density_of_states_mass_mₑ": 2.8, "effective_density_of_valence_states_at_300_K_per_cm3": 1.2e+20, "valence_top_at": "Γ", "distance_to_the_next_valence_band_of_its_spin_eV": 0.07, "distance_to_the_valence_top_of_the_other_spin_eV": 0.13}, "structure": {"cell": {"a": 5.823, "c": 10.841}, "sites": [["Ba", "2b", 0, 0, 0], ["Tb", "2c", "1/3", "2/3", 0.25], ["Pu", "2d", "2/3", "1/3", 0.25], ["O", "12i", 0.0347, 0.3917, 0.6488]], "relaxed_in": "r²SCAN", "starting_structure": "a calculated one from the Alexandria database"}, "ground_state": {"method": "r²SCAN", "program": "our DFT code", "energy_above_hull_meV_per_atom": 65, "magnetic_order_without_4f_moments": "ferromagnetic", "kind_of_order_is_decided_in_this_method": false}, "notes_on_the_results": {"notes": ["The remaining notes are on the crystal's structure and ground state.", "Tb's filled 4f level can really lie above the anions' bands, and narrow the gap greatly. Tb is really tetravalent in oxides such as Na₂TbO₃, but is held trivalent here. By this crystal's formula, its anions need more than three electrons from each Tb, so it may really hold Tb⁴⁺, with another gap, a smaller volume and a lower energy.", "The ground state's moments on plutonium are the spins alone, without the orbital moments that spin–orbit coupling brings. The real moments on plutonium, and their order, may be quite different, or they may vanish.", "The magnetic order is undecided, since the lowest states are too close to rank with confidence.", "The gap depends on the order: in r²SCAN and on the same k-points, another state, with opposed spins and no net moment, has a gap that is 0.08 eV wider.", "The ground state's band edges weren't searched for again with spin–orbit coupling, so its gap with that may be too wide."], "on_the_method": {"known_error": "We have no test on magnets or on bands as narrow as its electrons' and holes', whose masses depend strongly on the functional, and whose real carriers often hop as small polarons."}}, "run_times": {"this_property": ["Our DFT code, r²SCAN single point with band energies, 5 runs (18 atoms, 150 k-points, spin-polarised): from 35 s (bands at 155 k-points) to 97 s (bands at 320 k-points) on 16 vCPUs, summing to 5.2 min.", "BoltzTraP2, band interpolation and Boltzmann transport (18 atoms, 25 bands, 212 irreducible k-points): 10 s on 4 vCPUs (AMD EPYC).", "Together these used 84 vCPU-minutes."]}}